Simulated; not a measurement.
{"formula": "Cu2C2N3H2Br2", "space_group": "C2/c", "property": "magnetic ground state among collinear orders", "method": {"name": "r²SCAN", "program": "dft", "known_error": "On insulators without a U in our tests, it told rightly whether a magnet has a net moment or is an antiferromagnet in 124 of 135, missed measured ordered moments by 0.4 μB on average, and gave an order to 9 of 22 that really have none. Its competing phases and elements may have used one too. Put on one zero, their energies agreed within 0.13 meV per atom in nine of ten, but about one magnetic run in fifty ended in another state."}, "notes": ["The moments are spins alone, and a site's is that within a sphere whose radius is about 0.4 of its atom's shortest bond.", "A label such as Cu1 counts that element's sites, in the structure's order.", "r²SCAN binds monovalent Cu in halides too weakly against divalent Cu and the metal, by 0.3 to 0.5 eV for each Cu atom in our tests against measurement. So it makes the real CuCl, CuBr and CuI unstable, and halides with less Cu too stable."], "caution": "Some of these results are doubtful; see the notes after them.", "structure": {"cell": {"a": 9.761, "b": 12.402, "c": 7.018, "beta": 131.25}, "sites": [["Cu", "4a", 0, 0, 0], ["Cu", "4e", 0, 0.4552, 0.25], ["C", "8f", 0.0062, 0.2321, 0.4062], ["N", "4e", 0, 0.2994, 0.25], ["N", "8f", 0.0038, 0.1299, 0.3506], ["H", "8f", 0.012, 0.2578, 0.5578], ["Br", "8f", 0.2391, 0.4246, 0.0484]], "relaxed_in": "r²SCAN", "starting_structure": "a measured one from the Crystallography Open Database"}, "values": {"magnetic_order": "antiferromagnetic", "kind_of_order_is_decided_in_this_method": true, "net_moment_μB_per_formula_unit": 0.0, "site_moments_μB": {"Cu1": [0.49, -0.49], "N2": [0.03, -0.03], "Br": [0.06, -0.06]}, "list_of_orders": [{"order": "the ground state's order (spins opposed in none of the Cu1–Cu1 pairs at 3.51 Å, half at 7.21 Å and all at 7.36 Å)", "energy_meV_per_magnetic_atom": -1.3}, {"order": "spins opposed in all of the Cu1–Cu1 pairs at 3.51 Å, all at 7.21 Å and none at 7.36 Å", "energy_meV_per_magnetic_atom": -0.5}, {"order": "spins opposed in all of the Cu1–Cu1 pairs at 3.51 Å, none at 7.21 Å and none at 7.36 Å", "energy_meV_per_magnetic_atom": -0.4}, {"order": "spins opposed in half of the Cu1–Cu1 pairs at 3.51 Å, half at 7.21 Å and none at 7.36 Å", "energy_meV_per_magnetic_atom": -0.2}, {"order": "parallel spins", "energy_meV_per_magnetic_atom": 0}]}, "ground_state": {"method": "r²SCAN", "program": "dft", "energy_above_hull_meV_per_atom": 151}, "notes_on_the_results": {"notes": ["By their coarse meshes of k-points, the list's energies can be several meV off.", "Spins are parallel out to 7.02 Å, and opposed in half of the Cu1–Cu1 pairs at 7.21 Å and in all at 7.36 Å. The spins form alternating (110) layers, 6.3 Å apart.", "This is the lowest state found from nine collinear starts. The list's distances and energies, per magnetic atom, are from rougher runs with fewer k-points, on the structure relaxed from parallel spins. With the full k-points, and relaxed only where that promised a gain, this state lies 1.3 meV per magnetic atom below parallel spins. Relaxing this order promised next to no gain, so its structure is the one to which the parallel start relaxed. The list leaves out further states, from +0.1 up. The atoms that count as magnetic here are half of the Cu.", "Without a U, the gap in r²SCAN of a compound with moments on an open d shell can be several times too narrow."]}}